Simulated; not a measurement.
{"formula": "CePtIn4", "space_group": "Cmcm", "property": "altermagnetism and spin splitting", "method": {"name": "r²SCAN", "program": "dft", "known_error": "Its classing of a given order agreed with a second analysis for all 137 antiferromagnets in our tests, so it is as sure as the calculated order and structure."}, "notes": ["These values belong to the calculated collinear order, which may well not be the real one, and another order would have others.", "The values leave out spin–orbit coupling.", "The remaining notes are on the crystal's structure and ground state.", "r²SCAN leaves the 4f electron of trivalent Ce at the Fermi level, which can make an insulator a metal. A partly filled 4f shell has several states in r²SCAN, and a calculation can end in one that is up to 0.1 eV per atom above the lowest.", "r²SCAN can give a metal moments that are too large, or that the real one lacks, and can choose the wrong order."], "structure": {"cell": {"a": 4.557, "b": 16.957, "c": 7.397}, "sites": [["Ce", "4c", 0, 0.3794, 0.25], ["Pt", "4c", 0, 0.7243, 0.25], ["In", "4a", 0, 0, 0], ["In", "4c", 0, 0.5674, 0.25], ["In", "8f", 0, 0.1834, 0.0479]], "relaxed_in": "r²SCAN", "starting_structure": "a calculated one from the Open Quantum Materials Database"}, "values": {"is_altermagnet": false, "largest_spin_moment_within_a_sphere_μB": 1.06}, "ground_state": {"method": "r²SCAN", "program": "dft", "energy_above_hull_meV_per_atom": 2, "magnetic_order": "antiferromagnetic"}, "notes_on_the_results": {"notes": ["In the calculated order, spins are opposed in all of the Ce–Ce pairs at 4.56 Å and in half at 5.51 Å. The real crystal's pattern can be another.", "It isn't an altermagnet, since a translation takes one spin's atoms to the other's, which makes the two spins' bands the same at every k-point. None of the orders that were searched is one."]}}